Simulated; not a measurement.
{"formula": "Sb5O7I", "space_group": "P2_1/c", "property": "relaxed structure and ground state", "method": {"name": "BEEF-vdW", "program": "VASP 6.6.1", "in_general": "The crystal is relaxed with density functional theory in VASP, a plane-wave PAW code, using BEEF-vdW, a nonlocal van der Waals functional that was trained on molecules, solids and surfaces, with spin. DFT starts from a learned potential's guess (PET-MAD or PET-OMat) where that lies near the starting structure, and from the starting structure too where the guess goes far. A few collinear magnetic orders are tried wherever a moment survives, and the relaxation keeps the starting symmetry unless such an order lowers it. All this is at 0 K, for perfectly ordered crystals, without zero-point energy, spin–orbit coupling or a Hubbard U. VASP gives the energies, forces and stresses, and our own optimiser moves the atoms and the cell, with the stress corrected for the finite cutoff.", "caveats": ["Spin–orbit coupling, which is left out, may narrow this gap. In our tests on 207 iodides, pooled over methods from PBE and r²SCAN to hybrids and G₀W₀, it took 0.2 eV off the gap in the median, and up to 0.5."]}, "structure": {"cell": {"a": 7.118, "b": 13.435, "c": 14.041, "beta": 121.46}, "sites": [["Sb", "4e", 0.0533, 0.2354, 0.0945], ["Sb", "4e", 0.3367, 0.244, 0.4377], ["Sb", "4e", 0.3212, 0.5632, 0.0746], ["Sb", "4e", 0.3295, 0.5586, 0.5763], ["Sb", "4e", 0.3498, 0.7396, 0.2577], ["O", "4e", 0.0224, 0.6152, 0.501], ["O", "4e", 0.0969, 0.6742, 0.0383], ["O", "4e", 0.3418, 0.2533, 0.5875], ["O", "4e", 0.4061, 0.664, 0.4977], ["O", "4e", 0.4474, 0.6391, 0.7154], ["O", "4e", 0.4695, 0.6257, 0.0008], ["O", "4e", 0.4868, 0.1438, 0.2838], ["I", "4e", 0.0517, 0.0074, 0.7365]], "relaxed_in": "BEEF-vdW", "starting_structure": "a measured one from the Crystallography Open Database", "before_relaxation": {"space_group": "P2_1/c", "cell": {"a": 6.772, "b": 12.726, "c": 13.392, "beta": 120.1}, "sites": [["Sb", "4e", 0.0404, 0.2379, 0.0939], ["Sb", "4e", 0.3243, 0.2419, 0.4316], ["Sb", "4e", 0.3278, 0.5523, 0.0819], ["Sb", "4e", 0.3326, 0.5504, 0.5758], ["Sb", "4e", 0.3494, 0.7447, 0.2619], ["O", "4e", 0.0258, 0.6164, 0.5074], ["O", "4e", 0.0916, 0.6661, 0.0389], ["O", "4e", 0.3351, 0.2486, 0.5853], ["O", "4e", 0.4076, 0.6659, 0.4989], ["O", "4e", 0.4617, 0.6346, 0.7175], ["O", "4e", 0.4736, 0.62, 0.0048], ["O", "4e", 0.4847, 0.141, 0.2787], ["I", "4e", 0.0305, 0.0048, 0.746]]}}, "values": {"volume_Å3_per_atom": 22.03, "density_g_per_cm3": 4.92, "formation_energy_eV_per_atom": -1.228, "band_gap_eV": 2.62, "least_direct_gap_eV": 2.65, "magnetic_order": "none"}, "measured": ["Measured at an unlisted temperature: a = 6.772 Å, b = 12.726 Å, c = 13.392 Å and β = 120.10° (Krämer, Acta Crystallographica B 31, 234, 1975; COD 2106366). The relaxed volume is 14.7% larger. In the measured cell, the relaxed fractional coordinates put every atom within 0.24 Å of its measured place."], "notes_on_the_results": {"notes": ["Relaxed Sb₅O₇I: space group P2_1/c, 52 atoms in the primitive cell, 22.03 Å³ per atom, 4.92 g/cm³", "Neighbours: Sb1, Sb2, Sb3 and Sb4 have 3 O at 1.98 to 2.11 Å [SbO₃ trigonal pyramid]. Sb5 has 4 O (3 at 1.98 to 2.14 and 1 at 2.78 Å) [SbO₃ trigonal pyramid]. O1, O4, O5, O6 and O7 have 2 Sb at 1.98 to 2.04 Å (115 to 135° apart). O2 has 3 Sb (1 at 2.00, 1 at 2.05 and 1 at 2.78 Å, the nearest two 130° apart). O3 has 3 Sb (1 at 2.09, 1 at 2.11 and 1 at 2.14 Å). I has 4 O at 3.71 to 3.93 Å. The shortest Sb–Sb distance is 3.42 Å.", "The strongest bonds, judged by their lengths, form layers and single I atoms, and the shortest contact between those is O–O at 3.11 Å. That joins two of one kind of part, and not parts of different kinds.", "Formation energy: −1.228 eV per atom, from rhombohedral Sb (space group R-3m), O₂ molecules and solid I₂ (space group Cmce).", "Magnetism: no moments survive from a start with parallel spins.", "Band gap (BEEF-vdW): 2.62 eV, indirect, from Γ to the zone-boundary point k = (0.5, 0, −1). The least direct gap is 2.65 eV, at the zone-boundary point k = (0.5, 0, −1). Spin–orbit coupling, which is left out, may narrow this gap. In our tests on 207 iodides, pooled over methods from PBE and r²SCAN to hybrids and G₀W₀, it took 0.2 eV off the gap in the median, and up to 0.5. Here k is in the reciprocal axes of the conventional cell."]}, "run_times": {"this_calculation": ["The learned potential PET-MAD, first guess at the structure, which DFT may not use (52 atoms): 21 s on 4 vCPUs (AMD EPYC).", "VASP, BEEF-vdW single point (52 atoms, 6 k-points, spin-polarised, light settings): 13 min on 32 vCPUs (AMD EPYC).", "The learned potential PET-OMat, finite-difference Hessian to precondition DFT's relaxation, 2 runs (52 atoms): 21 to 26 s each on 4 vCPUs (AMD EPYC).", "VASP, BEEF-vdW relaxation, 2 runs (52 atoms): 65 min (6 k-points, 10 steps) and 66 min (24 k-points, 3 steps) on 32 vCPUs (AMD EPYC).", "VASP, BEEF-vdW single point with band energies (52 atoms, 8 k-points, bands at 82 k-points): 2.3 h on 32 vCPUs (AMD EPYC).", "Together these used 150 vCPU-hours."]}}